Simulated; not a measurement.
{"formula": "PbTiO3", "space_group": "P4mm", "property": "a dopant's or impurity's charge states, levels and formation energy", "of": {"defect": "Mn on Ti's site"}, "series": ["Guests on Ti's site in PbTiO3 (P4mm)", "Mn on Ti's site in different crystals"], "results": {"r²SCAN": {"method": {"name": "r²SCAN supercell at one k-point, searched from several starting structures in PBEsol, with more supplied afterwards, corrected for its size, and set against HSE06's band edges", "program": "VASP 6.6.1 for the supercells and the alignment of the band edges, and our DFT code for the host's permittivities, gap in HSE06 and competing phases, with our own scripts for the search, the relaxations and the size correction", "known_error": "As it's run here, against 45 measured levels of 3d metals on a site (19 in Si or Ge), this method was 0.21 eV off on average, or 17% of the gap (101% at worst), and mostly too high, where guessing mid-gap is 24% off. Any that it didn't find in the gap (8) count as at its edge. That missed our pass mark, since it often mistook the change from one guest to another. As it's run here, 30 levels of 3d metals were 0.19 eV from measured ones on average, or 22% of their mean depth, and mostly too high. Any that it didn't find in the gap (1) count as at its edge. The tests of the method as it's run here weren't blind: the calculation, and our rules for which values count, were refined after results on those cases had been seen, though nothing was fitted to them. With earlier builds and no larger supercell, a blind test passed our mark on 28 levels of Ti to Cu, nearly all in tetrahedral semiconductors, whose depths were 0.18 eV from measured ones on average (21% of the mean depth), though both in gaps of over 3.5 eV were 0.8 eV too high. Formation energies were checked only for 8 interstitial 3d metals in Si, and were 0.43 eV (16%) from measured ones on average, and mostly too low.", "formation_energies": "They are VASP's, all raised by 0.07 eV, which is our DFT code's difference from it on single points at a charge of −1, each with its own elements. That is because VASP's PAW files here are lighter."}, "values": {"host_band_gap_in_HSE06_eV": 3.06, "stable_charges": [1, 0, -1, -2], "transition_levels": [{"charges": "+1/0", "above_valence_band_eV": 0.04, "below_conduction_band_eV": 3.02}, {"charges": "0/-1", "above_valence_band_eV": 1.43, "below_conduction_band_eV": 1.63}, {"charges": "-1/-2", "above_valence_band_eV": 1.79, "below_conduction_band_eV": 1.27}], "formation_energy_with_fermi_level_at_valence_band_top_eV": {"+2": 1.0, "+1": 0.76, "0": 0.8, "-1": 2.22, "-2": 4.01}, "formation_energy_with_fermi_level_in_mid_gap_eV": 0.7, "growth_for_these_energies": {"favours_the_defect": "most", "chemical_potentials_from_elements_at_0_K_eV": {"Mn": -2.02, "Ti": -5.74}, "in_equilibrium_with": ["solid PbMnO₃ from Alexandria"]}, "unpaired_electrons": {"+1": 2, "0": 3, "-1": 4, "-2": 5}, "capture_of_a_carrier": {"charge_before": 0, "captures": "electron", "zero_phonon_line_eV": 1.63, "relaxation_energy_eV": 1.19, "mean_phonon_energy_meV": null, "huang_rhys_factor": null, "classical_barrier_to_nonradiative_capture_eV": 0.04, "emission_peak_if_radiative_eV": null, "emission_width_at_300_K_eV": null}}, "bader_charges": {"method": "Bader's partition of r²SCAN's density in our DFT code, on VASP's structures and spins, in units of e. They are usually much smaller than formal charges.", "by_the_cell's_charge": {"+1": {"guest": 2.02, "atom_that_it_replaces": 2.28, "nearest_neighbours": [{"element": "O", "count": 5, "mean_charge": -1.11, "in_the_perfect_crystal": -1.25}]}, "0": {"guest": 1.96, "atom_that_it_replaces": 2.28, "nearest_neighbours": [{"element": "O", "count": 5, "mean_charge": -1.19, "in_the_perfect_crystal": -1.25}]}, "−1": {"guest": 1.8, "atom_that_it_replaces": 2.28, "nearest_neighbours": [{"element": "O", "count": 5, "mean_charge": -1.27, "in_the_perfect_crystal": -1.25}]}, "−2": {"guest": 1.51, "atom_that_it_replaces": 2.28, "nearest_neighbours": [{"element": "O", "count": 5, "mean_charge": -1.29, "in_the_perfect_crystal": -1.25}]}}}, "second_code": {"method": "Our DFT code repeated the stable states in r²SCAN as single points on VASP's structures and spins, with its own PAW files and its own energies of the elements. It then searched each for a lower electronic state, with the spin free and the atoms held. The structures, the band edges, any change in a larger supercell and any hydrogen-like estimate are taken from the first calculation, so those aren't checked.", "levels_above_valence_band": {"(+1/0)": {"VASP_eV": 0.04, "dft_eV": 0.07, "difference_as_percent_of_the_gap": 1.1}, "(0/−1)": {"VASP_eV": 1.43, "dft_eV": 1.49, "difference_as_percent_of_the_gap": 1.9}, "(−1/−2)": {"VASP_eV": 1.79, "dft_eV": 1.81, "difference_as_percent_of_the_gap": 0.7}}, "formation_energy_from_the_elements_in_mid_gap": {"VASP_eV": 4.35, "dft_eV": 4.42, "difference_as_percent": 1.7}, "search_by_charge": {"+1": "It found no state more than 0.05 eV lower.", "0": "It found no state more than 0.05 eV lower.", "−1": "It found no state more than 0.05 eV lower.", "−2": "It found no state more than 0.05 eV lower."}}}, "HSE06": {"method": {"name": "HSE06 supercell at one k-point, with the atoms relaxed from where r²SCAN left them after a search in PBEsol, and also from where the other hybrid did, and from the structures that were supplied afterwards, and corrected for its size", "program": "Our DFT code, after the semilocal runs in VASP 6.6.1, with our own scripts for the search, the relaxations and the size correction", "known_error": "As it's run here, against 45 measured levels of 3d metals on a site (19 in Si or Ge), this method was 0.18 eV off on average, or 16% of the gap (101% at worst), where guessing mid-gap is 24% off. Any that it didn't find in the gap (7) count as at its edge. That missed our pass mark, since it often mistook the change from one guest to another. As it's run here, 30 levels of 3d metals were 0.18 eV from measured ones on average, or 21% of their mean depth. Any that it didn't find in the gap (5) count as at its edge. The tests of the method as it's run here weren't blind: the calculation, and our rules for which values count, were refined after results on those cases had been seen, though nothing was fitted to them."}, "values": {"host_band_gap_eV": 3.12, "stable_charges": [0, -1, -2, -3], "transition_levels": [{"charges": "0/-1", "above_valence_band_eV": 0.97, "below_conduction_band_eV": 2.15}, {"charges": "-1/-2", "above_valence_band_eV": 1.49, "below_conduction_band_eV": 1.63}, {"charges": "-2/-3", "above_valence_band_eV": 2.91, "below_conduction_band_eV": 0.21}], "capture_of_a_carrier": {"charge_before": -1, "captures": "electron", "zero_phonon_line_eV": 1.63, "relaxation_energy_eV": 1.34, "mean_phonon_energy_meV": 70, "huang_rhys_factor": 19.3, "classical_barrier_to_nonradiative_capture_eV": 0.02, "emission_peak_if_radiative_eV": null, "emission_width_at_300_K_eV": null}}}, "DD-RSH-CAM": {"method": {"name": "DD-RSH-CAM supercell at one k-point, with the atoms relaxed from where r²SCAN left them after a search in PBEsol, and also from where the other hybrid did, and from the structures that were supplied afterwards, and corrected for its size", "program": "Our DFT code, after the semilocal runs in VASP 6.6.1, with our own scripts for the search, the relaxations and the size correction", "known_error": "As it's run here, against 42 measured levels of 3d metals on a site (19 in Si or Ge), this method was 0.23 eV off on average, or 19% of the gap (89% at worst), where guessing mid-gap is 24% off. Any that it didn't find in the gap (7) count as at its edge. That missed our pass mark, since it often mistook the change from one guest to another. It gave no value for 3 more. As it's run here, 27 levels of 3d metals were 0.44 eV from measured ones on average, or 51% of their mean depth. We count that as a miss. Any that it didn't find in the gap (7) count as at its edge. It gave no value for 3 more, which may be the harder ones. The tests of the method as it's run here weren't blind: the calculation, and our rules for which values count, were refined after results on those cases had been seen, though nothing was fitted to them."}, "values": {"host_band_gap_eV": 3.86, "stable_charges": null, "transition_levels": [{"charges": "+3/0", "above_valence_band_eV": null, "below_conduction_band_eV": null}, {"charges": "0/-1", "above_valence_band_eV": null, "below_conduction_band_eV": null}, {"charges": "-1/-2", "above_valence_band_eV": null, "below_conduction_band_eV": null}, {"charges": "-2/-3", "above_valence_band_eV": null, "below_conduction_band_eV": null}]}}}, "formation_energy_from_the_elements_in_mid_gap": {"about": "The guest comes from its element at 0 K, and any atom that it replaces returns to its own, so no compound limits their chemical potentials. The Fermi level is in the middle of HSE06's gap, and each method has its own lowest charge there. The elements have r²SCAN's structures and magnetic orders in each method, but for weak moments and moves worth under 0.05 eV, and any change that r²SCAN found in a larger supercell is added in each. Unless it's noted otherwise, the r²SCAN and rev-vdW-DF2 values are VASP's, shifted by our DFT code's difference from it on single points in r²SCAN. The HSE06 value comes from the same code and supercells as its levels, with no dispersion forces. The rev-vdW-DF2 value comes from single points in VASP on r²SCAN's structures and spins, at each charge within 0.5 eV of the lowest in r²SCAN. HSE06's and rev-vdW-DF2's formation energies haven't been checked against measurements. The charge in mid-gap is −1 in r²SCAN, −2 in HSE06, 0 in rev-vdW-DF2. HSE06's value rests on elemental Mn and Ti, and a hybrid is poorly suited to a magnetic metal.", "r²SCAN": {"program": "VASP, shifted towards our DFT code", "charge": -1, "energy_eV": 4.42}, "HSE06": {"program": "our DFT code", "charge": -2, "energy_eV": 4.21, "by_charge_with_fermi_level_at_valence_band_top_eV": {"0": 4.88, "−1": 5.84, "−2": 7.33, "−3": 10.24}}, "rev-vdW-DF2": {"program": "VASP, shifted towards our DFT code", "charge": 0, "energy_eV": 4.57}, "agreement": {"on_the_sign": "they agree", "spread_eV": 0.36, "spread_as_percent_of_the_mean_size": 8}}, "explaining_quantities": {"about": "These are for the first supercell, and the charges that came out stable, except those whose energy is only an estimate. Each functional relaxes from the last one's structure, and stops once it's predicted to gain under 8 meV more (16 in r²SCAN, after its first step), so distances may be a few hundredths of an Å off its own minimum, or still the last one's. One k-point can split bonds that should be equal, by as much as 6% for a soft centre in a narrow gap, and so a splitting of that size doesn't show a real distortion. A guest's move off its site may be false too. Orbitals are Kohn–Sham ones at the supercell's one k-point, which misses the band edges, and count from that functional's own valence-band top with no correction for the cell's charge, so they aren't transition levels. The nearest atoms needn't all be bonded.", "host_band_edges_on_r²SCAN's_structure_with_the_mean_potentials_aligned": {"r²SCAN": {"valence_band_top_eV": 0.0, "conduction_band_bottom_eV": 2.14}, "HSE06": {"valence_band_top_eV": -0.37, "conduction_band_bottom_eV": 2.69}}, "host_static_permittivity_in_r²SCAN_principal_values": [16.8, 52.2, 52.2], "r²SCAN": {"moments_and_shares": "within VASP's atomic spheres", "nearest_atoms_of_the_replaced_atom_Å": {"O": [1.76, 1.97, 1.97, 1.97, 1.97]}, "by_charge": {"+1": {"no_atom_moved_in_this_functional": true, "nearest_atoms_Å": {"O": [1.67, 1.83, 1.84, 1.92, 1.92]}, "guest_off_its_site_Å": 0.12, "largest_move_of_a_host_atom_Å": 0.21, "the_cell's_moment_μB": 2, "moment_on_the_guest_μB": 2.14, "highest_filled_orbital": {"eV": -0.45, "percent_on_the_guest": 4}, "lowest_empty_orbital": {"eV": -0.1, "percent_on_the_guest": 42}}, "0": {"nearest_atoms_Å": {"O": [1.74, 1.91, 1.92, 1.92, 1.92]}, "guest_off_its_site_Å": 0.14, "largest_move_of_a_host_atom_Å": 0.15, "the_cell's_moment_μB": 3, "moment_on_the_guest_μB": 2.71, "highest_filled_orbital": {"eV": -0.36, "percent_on_the_guest": 27}, "lowest_empty_orbital": {"eV": 1.73, "percent_on_the_guest": 58}}, "-1": {"no_atom_moved_in_this_functional": true, "nearest_atoms_Å": {"O": [1.94, 1.94, 1.94, 1.94, 2.05]}, "guest_off_its_site_Å": 0.05, "largest_move_of_a_host_atom_Å": 0.24, "the_cell's_moment_μB": 4, "moment_on_the_guest_μB": 3.61, "highest_filled_orbital": {"eV": 0.51, "percent_on_the_guest": 56}, "lowest_empty_orbital": {"eV": 1.75, "percent_on_the_guest": 56}}, "-2": {"nearest_atoms_Å": {"O": [2.01, 2.1, 2.1, 2.1, 2.11]}, "guest_off_its_site_Å": 0.14, "largest_move_of_a_host_atom_Å": 0.39, "the_cell's_moment_μB": 5, "moment_on_the_guest_μB": 4.39, "highest_filled_orbital": {"eV": 1.14, "percent_on_the_guest": 66}, "lowest_empty_orbital": {"eV": 2.24, "percent_on_the_guest": 1}}}}, "HSE06": {"moments_and_shares": "Hirshfeld's and Voronoi's, in our DFT code", "nearest_atoms_of_the_replaced_atom_Å": {"O": [1.72, 1.98, 1.98, 1.98, 1.98]}, "by_charge": {"0": {"nearest_atoms_Å": {"O": [1.72, 1.91, 1.91, 1.92, 1.92]}, "guest_off_its_site_Å": 0.15, "largest_move_of_a_host_atom_Å": 0.15, "the_cell's_moment_μB": 3, "moment_on_the_guest_μB": 2.76, "highest_filled_orbital": {"eV": -0.51, "percent_on_the_guest": 1}, "lowest_empty_orbital": {"eV": 2.59, "percent_on_the_guest": 48}}, "-1": {"nearest_atoms_Å": {"O": [1.95, 1.95, 1.96, 1.96, 2.03]}, "guest_off_its_site_Å": 0.04, "largest_move_of_a_host_atom_Å": 0.27, "the_cell's_moment_μB": 4, "moment_on_the_guest_μB": 3.63, "highest_filled_orbital": {"eV": -0.35, "percent_on_the_guest": 30}, "lowest_empty_orbital": {"eV": 2.62, "percent_on_the_guest": 54}}, "-2": {"nearest_atoms_Å": {"O": [2.01, 2.13, 2.14, 2.14, 2.14]}, "guest_off_its_site_Å": 0.17, "largest_move_of_a_host_atom_Å": 0.46, "the_cell's_moment_μB": 5, "moment_on_the_guest_μB": 4.51, "highest_filled_orbital": {"eV": 0.19, "percent_on_the_guest": 53}, "lowest_empty_orbital": {"eV": 3.24, "percent_on_the_guest": 0}}, "-3": {"nearest_atoms_Å": {"O": [2.02, 2.12, 2.12, 2.13, 2.13]}, "guest_off_its_site_Å": 0.18, "largest_move_of_a_host_atom_Å": 0.48, "the_cell's_moment_μB": 4, "moment_on_the_guest_μB": 4.5, "highest_filled_orbital": {"eV": 2.0, "percent_on_the_guest": 0}, "lowest_empty_orbital": {"eV": 3.38, "percent_on_the_guest": 0}}}}, "DD-RSH-CAM": {"moments_and_shares": "Hirshfeld's and Voronoi's, in our DFT code", "nearest_atoms_of_the_replaced_atom_Å": {"O": [1.71, 1.98, 1.98, 1.98, 1.98]}, "by_charge": {"+3": {"is_settled": false, "nearest_atoms_Å": {"O": [1.79, 1.87, 1.88, 1.92, 1.92, 2.21]}, "guest_off_its_site_Å": 0.48, "largest_move_of_a_host_atom_Å": 0.59, "the_cell's_moment_μB": 2, "moment_on_the_guest_μB": 3.1, "highest_filled_orbital": {"eV": -0.59, "percent_on_the_guest": 0}, "lowest_empty_orbital": {"eV": 1.81, "percent_on_the_guest": 2}}, "0": {"is_settled": false, "nearest_atoms_Å": {"O": [1.76, 1.92, 1.92, 1.92, 1.92]}, "guest_off_its_site_Å": 0.15, "largest_move_of_a_host_atom_Å": 0.1, "the_cell's_moment_μB": 3, "moment_on_the_guest_μB": 3.25, "highest_filled_orbital": {"eV": -0.51, "percent_on_the_guest": 0}, "lowest_empty_orbital": {"eV": 2.49, "percent_on_the_guest": 33}}, "-1": {"is_settled": false, "nearest_atoms_Å": {"O": [1.96, 1.96, 1.96, 1.96, 2.05]}, "guest_off_its_site_Å": 0.06, "largest_move_of_a_host_atom_Å": 0.29, "the_cell's_moment_μB": 4, "moment_on_the_guest_μB": 3.75, "highest_filled_orbital": {"eV": -0.47, "percent_on_the_guest": 0}, "lowest_empty_orbital": {"eV": 3.32, "percent_on_the_guest": 55}}, "-2": {"is_settled": false, "nearest_atoms_Å": {"O": [2.02, 2.14, 2.15, 2.15, 2.15]}, "guest_off_its_site_Å": 0.16, "largest_move_of_a_host_atom_Å": 0.48, "the_cell's_moment_μB": 5, "moment_on_the_guest_μB": 4.61, "highest_filled_orbital": {"eV": -0.5, "percent_on_the_guest": 0}, "lowest_empty_orbital": {"eV": 3.97, "percent_on_the_guest": 0}}, "-3": {"is_settled": false, "nearest_atoms_Å": {"O": [2.03, 2.13, 2.14, 2.15, 2.15]}, "guest_off_its_site_Å": 0.18, "largest_move_of_a_host_atom_Å": 0.5, "the_cell's_moment_μB": 4, "moment_on_the_guest_μB": 4.6, "highest_filled_orbital": {"eV": 1.16, "percent_on_the_guest": 0}, "lowest_empty_orbital": {"eV": 4.09, "percent_on_the_guest": 0}}}}}, "structure": {"host": {"relaxed_in": "r²SCAN", "relaxed_by": "our DFT code", "cell": {"a": 3.842, "c": 4.483}, "sites": [["Pb", "1a", 0, 0, 0], ["Ti", "1b", 0.5, 0.5, 0.4515], ["O", "1b", 0.5, 0.5, 0.8398], ["O", "2c", 0.5, 0, 0.3487]], "starting_structure": "a measured one from the Crystallography Open Database"}, "defect_in_r²SCAN": {"supercell_vectors_Å": [[7.685, -3.842, 4.483], [3.842, 7.685, -4.483], [-3.842, 7.685, 4.483]], "the_16_nearest_atoms_from_the_guest_by_charge_Å": {"+1": [["O", 0.0, 0.0, 1.67], ["O", 1.79, 0.0, -0.38], ["O", -1.8, 0.0, -0.39], ["O", -0.01, 1.89, -0.32], ["O", 0.0, -1.89, -0.32], ["O", 0.0, -0.01, -2.62], ["Pb", -1.89, -1.94, -1.93], ["Pb", 1.89, 1.94, -1.94], ["Pb", 1.9, -1.94, -1.93], ["Pb", -1.9, 1.94, -1.95], ["Pb", 1.92, -1.93, 2.57], ["Pb", 1.92, 1.94, 2.57], ["Pb", -1.93, 1.93, 2.59], ["Pb", -1.94, -1.93, 2.58], ["Ti", -0.01, 3.83, 0.12], ["Ti", 0.0, -3.83, 0.14]], "0": [["O", 0.01, 0.0, 1.74], ["O", 0.0, 1.89, -0.32], ["O", 1.89, -0.01, -0.32], ["O", 0.0, -1.89, -0.31], ["O", -1.89, 0.0, -0.31], ["O", 0.0, -0.01, -2.55], ["Pb", -1.92, -1.92, -1.89], ["Pb", 1.92, 1.92, -1.9], ["Pb", -1.93, 1.92, -1.9], ["Pb", 1.92, -1.93, -1.9], ["Pb", 1.88, -1.89, 2.55], ["Pb", 1.89, 1.89, 2.55], ["Pb", -1.9, -1.89, 2.55], ["Pb", -1.9, 1.89, 2.55], ["Ti", 3.82, 0.0, 0.14], ["Ti", 0.01, 3.83, 0.13]], "-1": [["O", -1.9, 0.0, -0.37], ["O", 1.91, 0.0, -0.35], ["O", 0.0, -1.91, -0.36], ["O", 0.0, 1.91, -0.36], ["O", 0.01, 0.0, 2.05], ["O", 0.01, 0.0, -2.76], ["Pb", 1.89, -1.9, -1.96], ["Pb", -1.9, 1.9, -1.96], ["Pb", 1.89, 1.91, -1.96], ["Pb", -1.9, -1.9, -1.97], ["Pb", 1.83, 1.83, 2.44], ["Pb", -1.83, -1.84, 2.46], ["Pb", 1.85, -1.84, 2.46], ["Pb", -1.84, 1.85, 2.46], ["Ti", -3.83, 0.02, 0.04], ["Ti", 3.83, 0.0, 0.04]], "-2": [["O", 0.01, 0.0, 2.01], ["O", -2.0, 0.0, -0.62], ["O", 0.0, -2.01, -0.61], ["O", 2.02, 0.01, -0.6], ["O", 0.0, 2.02, -0.6], ["O", 0.02, 0.01, -2.93], ["Pb", 1.87, -1.88, -2.12], ["Pb", -1.87, 1.89, -2.12], ["Pb", 1.88, 1.89, -2.11], ["Pb", -1.88, -1.89, -2.13], ["Pb", 1.85, 1.85, 2.29], ["Pb", -1.85, -1.86, 2.3], ["Pb", 1.87, -1.86, 2.3], ["Pb", -1.86, 1.88, 2.3], ["Ti", -3.84, 0.02, -0.14], ["Ti", 0.01, -3.85, -0.13]]}}}, "notes": {"on all the methods": ["Charges from +3 to −3 were calculated, in a supercell of 60 atoms whose images lie 9.7 Å apart. There, at one mean-value k-point, away from Γ, VASP relaxed 64 defect structures with PBEsol, and then, with r²SCAN, the best at each charge that the defect held. A relaxation stops, often at its first step in the second functional, once it is predicted to gain under 4 meV more in the first or 8 meV in the second (16 after its first step), and that gain is counted. One that runs out of steps may have up to 50 meV left. The size correction (after Kumagai and Oba) uses a static permittivity of 17 to 52 by axis. Of the structures in PBEsol, 20 began from random distortions, at charges of +2, +1, 0, −1 and −2. Where PBEsol left other forms near the best there, the lowest few were relaxed in r²SCAN too. Last, four in PBEsol began from the best structure of a nearby charge. That stage found no clearly lower state that is counted. After all that, one more structure was supplied, since other runs of ours suggested a lower state or a further stable charge. At +3 there was one that we had relaxed from HSE06's structure in a first pass. That one was relaxed in r²SCAN in the first supercell. That lowered r²SCAN's own state by 0.52 eV at +3. No such find was supplied at other charges.", "With r²SCAN, VASP also ran the states that are stable or nearly so in a larger supercell, of 115 atoms whose images lie 12.2 Å apart, but at a charge of +1, a carrier that was held in the first cell didn't stay localised there by our test, which can be too strict. So they all keep the first cell's energies, of which that state's is less sure than usual.", "Only the nearest neighbours are listed, so longer bonds may be left out.", "Every value leaves out spin–orbit coupling, which in r²SCAN narrows the host's gap by 0.02 eV (1%).", "The host was relaxed with its symmetry kept. On a coarser k-mesh that both codes took, VASP's gap with the supercell's PAW files differs from our DFT code's in HSE06 by −0.065 eV (−2.1%), and in DD-RSH-CAM by −0.062 eV (−1.7%). The conduction-band bottom is set by our DFT code's gap, so depths below it from VASP's cells would change by as much against VASP's own.", "DD-RSH-CAM's share of exact exchange comes from the electronic permittivity in r²SCAN, and wasn't made self-consistent. Fitted to the screening in the random-phase approximation on r²SCAN's bands, its inverse range is 1.40 Å⁻¹.", "The search can still miss a lower structure. In 91 settled defects of a random sample, twelve further random starting structures at each charge that they held lowered the least energy at some Fermi level by over 0.1 eV in 11, in r²SCAN's first supercell. The median of those falls was 0.4 eV (17% of the gap), and the largest 1.9 eV. Counting unstable charges too, 27 of 424 states fell by over 0.1 eV. This record's values include no such further random structures.", "To scale any error here, 0.1 eV is 3.3% of this crystal's gap in HSE06. The tests and other runs of ours that the methods' notes cite mostly used earlier builds of the programs."], "on r²SCAN": ["Aligned by the mean electrostatic potential, HSE06's valence-band top lies 0.37 eV below r²SCAN's, and its conduction-band bottom 0.55 eV above r²SCAN's, whose gap is 2.14 eV with the supercell's settings. Unless it is said below, a deep level stays put while those edges move, so its depth changes by that edge's shift.", "At a charge of +1, with two unpaired electrons and 85% of the atoms' spin on one Mn, it has 5 O at 1.67 to 1.92 Å, where Ti had 5 O at 1.74 to 1.98 Å. At a charge of 0, with three unpaired electrons and 93% of the atoms' spin on one Mn, it has 5 O at 1.74 to 1.92 Å, where Ti had 5 O at 1.74 to 1.98 Å. At a charge of −1, with four unpaired electrons and 94% of the atoms' spin on one Mn, it has 5 O at 1.94 to 2.05 Å, where Ti had 5 O at 1.74 to 1.98 Å. At a charge of −2, with five unpaired electrons and 92% of the atoms' spin on one Mn, it has 5 O at 2.01 to 2.11 Å, where Ti had 5 O at 1.74 to 1.98 Å.", "At a charge of 0 the defect can capture an electron from the conduction-band bottom, which frees 1.63 eV. The atoms then move, by 3.6 amu^½ Å in mass-weighted distance, and give 1.19 eV to phonons, so the emission peaks at 0.43 eV. Of that relaxation, 0.26 eV is the correction for the cell's size, mostly for the ions' polarisation beyond it. The motion and its forces are only those within the cell. The two states' parabolas cross 0.04 eV up, which is the classical barrier to capture without light. Any error in HSE06's gap passes into these energies. With the atoms held, the captured electron's level lies near its band as the supercell's own run has that, which needn't be at the edge from which these energies count. So it may be mixed with that band's states, which would weaken the forces, and the phonons' energy, the Huang–Rhys factor and any emission's width aren't settled. This isn't the light of a transition within Mn's own d or f shells, which wasn't calculated. By these energies so much of what the capture frees goes to phonons that it would hardly give light, so its peak is only for information. In our tests of an earlier version of this method in GaN, emission peaks were 0.15 to 0.9 eV too low, or 4 to 26% of its gap.", "Where Mn has a partly filled d or f shell, its levels are less sure, since r²SCAN misplaces such a shell.", "No formation energy is given at a charge of −3, where the spin that lay lowest in PBEsol had some of its charge in a band, so that the one that was kept may be an excited state.", "O₂ is taken as no richer than at 1000 K and 1 bar, and all else is at 0 K. With the Fermi level less than 1.05 eV below the conduction-band bottom its energy is below zero, so it would form until it had pushed the Fermi level back.", "At a charge of +3 and +2, where it isn't stable, the last carriers may be the band's own, which only so small a cell holds near the defect. The level (+1/0) lies inside r²SCAN's own valence band, and would leave the gap if it moved with that edge to HSE06's. The level (+1/0) lies so near the valence-band top that the charge +1 may not be stable. In such a compound of Pb and Ti, HSE06's gap may be too wide as well as too narrow, and the levels' depths err with it. The edges' error also passes into the formation energies of charged states, and of those with a shallow or localised carrier.", "The chemical potentials rest on energies at 0 K in r²SCAN, by our DFT code, of the elements, the host and any competing phases, each relaxed within its symmetry and searched for lower magnetic states in small cells. Those phases were picked from lists of known and predicted crystals by earlier calculations and learned potentials' estimates, so one may have been missed. Unmeasured cells that seem to be only the host with a little of the guest weren't counted.", "The formation energy depends only on the difference between the two chemical potentials, and other pairs may give the same."], "on HSE06": ["Our DFT code then relaxed the perfect cell and eleven of the defect's structures in HSE06, on the same lattice. The perfect cell's atoms moved by up to 0.04 Å, which gained 0.22 eV, and the defect's structures were given the same moves beforehand. The valence-band top and the gap of 3.12 eV are HSE06's by our DFT code for the crystal's own cell, whose atoms were relaxed likewise, but on a k-mesh and with its symmetry kept. That widened the gap by 0.06 eV.", "At each structure's end our DFT code searched for a lower electronic state, with the net spin free. The atoms were held in that search, so it can miss a state that is lower only once they have moved. For the states that count it found none more than 0.03 eV lower.", "At a charge of +3 the defect was also relaxed from the structure and spin that it has in DD-RSH-CAM, which gave the state that counts, whose gain on relaxing is from there. At a charge of +1 the defect was also relaxed from the structure and spin that it has in DD-RSH-CAM, which gave no clearly lower state that it holds tightly. Last, this hybrid relaxed the defect straight from each supplied structure. At +3 that gave no clearly lower state that is counted.", "As the Fermi level rises through the gap, the defect's charge goes from 0 to −1, then −2, then −3. (0/−1) lies 0.97 eV above the valence-band top and 2.15 eV below the conduction-band bottom. (−1/−2) lies 1.49 eV above the valence-band top and 1.63 eV below the conduction-band bottom. (−2/−3) lies 2.91 eV above the valence-band top and 0.21 eV below the conduction-band bottom. No positive state was found to be stable in the gap (though the crossing (+1/0) lies only 0.29 eV inside the valence band).", "Counting from the valence-band top, the study from r²SCAN's energies, in HSE06's gap of 3.06 eV on r²SCAN's structure, has (+1/0) at 0.04 eV; (0/−1) at 1.43 eV; (−1/−2) at 1.79 eV.", "At a charge of 0, with three unpaired electrons and 92% of the atoms' spin on one Mn, it has 5 O at 1.72 to 1.92 Å, where Ti had 5 O at 1.70 to 1.98 Å. At a charge of −1, with four unpaired electrons and 91% of the atoms' spin on one Mn, it has 5 O at 1.95 to 2.03 Å, where Ti had 5 O at 1.70 to 1.98 Å. At a charge of −2, with five unpaired electrons and 90% of the atoms' spin on one Mn, it has 5 O at 2.01 to 2.14 Å, where Ti had 5 O at 1.70 to 1.98 Å. At a charge of −3, with four unpaired electrons and 76% of the atoms' spin on one Mn, it has 5 O at 2.02 to 2.13 Å, where Ti had 5 O at 1.70 to 1.98 Å.", "The defect's own relaxation in HSE06 gained 0.24 eV at +3, 0.39 eV at +2, 0.08 eV at +1, 0.01 eV at 0, 0.02 eV at −1, 0.05 eV at −2 and 0.24 eV at −3.", "At a charge of −1 the defect can capture an electron from the conduction-band bottom, which frees 1.63 eV. The atoms then move, by 2.7 amu^½ Å in mass-weighted distance, and give 1.34 eV to phonons, so the emission peaks at 0.29 eV. Of that relaxation, 0.32 eV is the correction for the cell's size, mostly for the ions' polarisation beyond it. The motion and its forces are only those within the cell. By the forces that set off that motion, the phonons' mean energy is 70 meV, and so the Huang–Rhys factor is 19. That makes the band 0.72 eV wide at half its height in the cold, and 0.77 eV at 300 K. The two states' parabolas cross 0.02 eV up, which is the classical barrier to capture without light. Any error in HSE06's gap passes into these energies. Stiff modes rule the phonons' mean energy, so the Huang–Rhys factor is a lower bound. This isn't the light of a transition within Mn's own d or f shells, which wasn't calculated. By these energies so much of what the capture frees goes to phonons that it would hardly give light, so its peak and width are only for information. This hybrid's light, as it's calculated here, wasn't checked against measurement.", "Where Mn has a partly filled d or f shell, its levels are less sure, since its starting structures and spins come mostly from semilocal functionals, and a hybrid too can misplace such a shell. That near the conduction-band bottom, and at so high a charge, (−2/−3) may not lie in the gap at all, given the error of the correction for the cell's size.", "In such a compound of Pb and Ti, HSE06's gap may be too wide as well as too narrow, and the levels' depths err with it."], "on DD-RSH-CAM": ["Our DFT code then relaxed the perfect cell and ten of the defect's structures in DD-RSH-CAM, on the same lattice. The perfect cell's atoms moved by up to 0.05 Å, which gained 0.43 eV, and the defect's structures were given the same moves beforehand. The valence-band top and the gap of 3.86 eV are DD-RSH-CAM's by our DFT code for the crystal's own cell, whose atoms were relaxed likewise, but on a k-mesh and with its symmetry kept. That widened the gap by 0.10 eV. DD-RSH-CAM's share of exact exchange falls from 100% at short range to 17% at long range, which is the inverse of the crystal's electronic permittivity, and is half way between at 0.3 Å. Where a band edge is made of d levels whose shell isn't full, DD-RSH-CAM's gap can be far too wide: by 1 to 3 eV in the monoxides from MnO to NiO (Liu et al., 2020, J. Phys.: Condens. Matter 32, 015502). In our tests it is 0.7 eV too wide in TiO₂, whose shell is empty, and in LiCoO₂, whose cobalt has no moment, it is 6.5 eV where HSE06 gives 4.2.", "At each structure's end our DFT code searched for a lower electronic state, with the net spin free. The atoms were held in that search, so it can miss a state that is lower only once they have moved. At a charge of +3 the state that counts is that search's, with two unpaired electrons, and lies 3.45 eV below the state with no net spin from which the search began, which is part of its gain on relaxing.", "At a charge of +1 the defect was also relaxed from the structure and spin that it has in HSE06, which gave no clearly lower state that it holds tightly. Last, this hybrid relaxed the defect straight from each supplied structure. At +3 that gave no clearly lower state that is counted.", "As the Fermi level rises through the gap, the defect's charge seems to go from +3 to 0, then −1, then −2, then −3. (+3/0) isn't settled: at a charge of +2, a further electron may well be held like the one before it, but this method can't show by how much. Whatever that state's energy, the charges +3 and +1 cross 0.12 eV above the valence-band top and 3.74 eV below the conduction-band bottom. The charge of 0 may not be stable at all, since the state at a charge of +2 may lie lower. (0/−1) isn't settled, and came out 0.53 eV above the valence-band top and 3.33 eV below the conduction-band bottom. (−1/−2) isn't settled, and came out 1.15 eV above the valence-band top and 2.71 eV below the conduction-band bottom. (−2/−3) isn't settled, and came out 2.95 eV above the valence-band top and 0.91 eV below the conduction-band bottom.", "Counting from the valence-band top, the study from r²SCAN's energies, in HSE06's gap of 3.1 eV, has (+1/0) at 0.04 eV; (0/−1) at 1.43 eV; (−1/−2) at 1.79 eV. That puts (+1/0) 3.02 eV, (0/−1) 1.63 eV and (−1/−2) 1.27 eV below HSE06's conduction-band bottom.", "At a charge of +3, with two unpaired electrons and 72% of the atoms' spin on one Mn, it has 5 O at 1.79 to 1.92 Å, where Ti had 5 O at 1.69 to 1.98 Å, and lies 0.5 Å off the site. At a charge of 0, with three unpaired electrons and 90% of the atoms' spin on one Mn, it has 5 O at 1.76 to 1.92 Å, where Ti had 5 O at 1.69 to 1.98 Å. At a charge of −1, with four unpaired electrons and 93% of the atoms' spin on one Mn, it has 5 O at 1.96 to 2.05 Å, where Ti had 5 O at 1.69 to 1.98 Å. At a charge of −2, with five unpaired electrons and 92% of the atoms' spin on one Mn, it has 5 O at 2.02 to 2.15 Å, where Ti had 5 O at 1.69 to 1.98 Å. At a charge of −3, with four unpaired electrons and 77% of the atoms' spin on one Mn, it has 5 O at 2.03 to 2.15 Å, where Ti had 5 O at 1.69 to 1.98 Å.", "In DD-RSH-CAM some of the charge is in a band at a charge of +2, so that state is left out.", "The defect's own relaxation in DD-RSH-CAM gained 3.84 eV at +3, 0.55 eV at +1, 0.05 eV at 0, 0.05 eV at −1, 0.13 eV at −2 and 0.76 eV at −3.", "The following capture's numbers are only for information, and aren't settled, since its level isn't. At a charge of −1 the defect can capture an electron from the conduction-band bottom, which frees 2.71 eV. The atoms then move, by 2.8 amu^½ Å in mass-weighted distance, and give 1.59 eV to phonons, so the emission peaks at 1.13 eV. Of that relaxation, 0.36 eV is the correction for the cell's size, mostly for the ions' polarisation beyond it. The motion and its forces are only those within the cell. By the forces that set off that motion, the phonons' mean energy is 74 meV, and so the Huang–Rhys factor is 22. That makes the band 0.80 eV wide at half its height in the cold, and 0.85 eV at 300 K. The two states' parabolas cross 0.20 eV up, which is the classical barrier to capture without light. Any error in DD-RSH-CAM's gap passes into these energies.", "Where Mn has a partly filled d or f shell, its levels are less sure, since its starting structures and spins come mostly from semilocal functionals, and a hybrid too can misplace such a shell.", "These further numbers aren't settled. A state at a charge of +2 isn't counted, since some of the charge is in a band. If it is counted, then by DD-RSH-CAM's own states, at +3, +2, +1, 0, −1, −2 and −3, (+3/0) lies 0.11 eV above the valence-band top, and the metastable (+3/+2) lies 0.39 eV above the valence-band top. The energy of so spread a hole depends on the cell. At its one k-point, the perfect crystal's highest filled level lies 0.52 eV below the valence-band top, and the hole gains up to 0.33 eV by exchange with itself.", "The search can miss holes that are trapped on separate anions, and the hybrid was given a further start for them only where its notes say so, on one choice of atoms. So a state with several holes may lie lower than any here, by some tenths of an eV or more, which would move or add levels on the valence band's side."]}, "run_times": ["HSE06 single point, with a search for lower states, in our DFT code, 2 runs (60 atoms): 270 to 646 s each on 8 vCPUs (AMD EPYC, Intel Xeon).", "HSE06 relaxation, with a search for lower states, in our DFT code, 14 runs (60 atoms): 222 to 2,849 s each on 8 vCPUs (AMD EPYC, Intel Xeon).", "HSE06 band edges of the host in our DFT code (5 atoms): 8 s on 16 vCPUs (AMD EPYC).", "HSE06 relaxation of the host's own cell in our DFT code (5 atoms): 46 s on 8 vCPUs (Intel Xeon).", "HSE06 band edges of the host in our DFT code (5 atoms): 23 s on 8 vCPUs (Intel Xeon).", "DD-RSH-CAM single point, with a search for lower states, in our DFT code, 2 runs (60 atoms): 402 to 418 s each on 8 vCPUs (AMD EPYC).", "DD-RSH-CAM relaxation, with a search for lower states, in our DFT code, 12 runs (60 atoms): 459 to 11,548 s each on 8 vCPUs (AMD EPYC, Intel Xeon).", "DD-RSH-CAM band edges of the host in our DFT code (5 atoms): 13 s on 16 vCPUs (AMD EPYC).", "DD-RSH-CAM relaxation of the host's own cell in our DFT code (5 atoms): 74 s on 8 vCPUs (Intel Xeon).", "DD-RSH-CAM band edges of the host in our DFT code (5 atoms): 29 s on 8 vCPUs (AMD EPYC).", "HSE06 single point of a reference in our DFT code, 2 runs (2 to 29 atoms): 37 to 1,838 s each on 8 vCPUs (AMD EPYC).", "r²SCAN single point, with a search for lower states, in our DFT code, 5 runs (60 atoms): 53 to 151 s each on 8 vCPUs (Intel Xeon).", "r²SCAN single point of a reference in our DFT code, 2 runs (2 to 29 atoms): 6 to 104 s each on 8 vCPUs (AMD EPYC)."]}